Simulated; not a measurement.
{"formula": "W2Te3Se", "space_group": "P-6m2", "property": "effective masses", "method": {"name": "r²SCAN+rVV10 without spin–orbit coupling or phonons, as the bare bands' conductivity masses, averaged over each edge's carriers at 300 K", "program": "The DFT code and BoltzTraP2 26.3.1"}, "notes": ["A carrier's mass is the harmonic mean over directions.", "The distance to the next band is the least at one k-point, among the states within 0.1 eV of the edge.", "Spin–orbit coupling on its heavy atoms can change the masses markedly.", "Values are capped at 50 mₑ. A heavier mass is only rough, and the interpolation's noise can make it far too light.", "The remaining notes are on the crystal's structure and ground state.", "The ground state's two gaps alone don't show whether spin–orbit coupling has inverted the bands.", "With spin–orbit coupling a gap in r²SCAN+rVV10 is usually too narrow, unless the bands are inverted, so it needn't be nearer the real one than the gap without."], "caution": "Some of these results are doubtful; see the notes after them.", "values": {"electron_mass_mₑ": 0.46, "electron_masses_by_direction_mₑ": {"in the ab plane": 0.31, "along c": "over 50"}, "electron_density_of_states_mass_mₑ": 0.94, "effective_density_of_conduction_states_at_300_K_per_cm3": 2.3e+19, "conduction_bottom_at": "K", "distance_to_the_next_conduction_band_eV": 0.96, "hole_mass_mₑ": 0.74, "hole_masses_by_direction_mₑ": {"in the ab plane": 0.5, "along c": 24}, "hole_density_of_states_mass_mₑ": 1.2, "effective_density_of_valence_states_at_300_K_per_cm3": 3.1e+19, "valence_top_at": "K", "distance_to_the_next_valence_band_eV": 0.08}, "structure": {"cell": {"a": 3.473, "c": 27.937}, "sites": [["W", "1a", 0, 0, 0], ["W", "1b", 0, 0, 0.5], ["W", "2h", "1/3", "2/3", 0.2433], ["Te", "2g", 0, 0, 0.1779], ["Te", "2g", 0, 0, 0.3086], ["Te", "2h", "1/3", "2/3", 0.4347], ["Se", "2h", "1/3", "2/3", 0.0576]], "relaxed_in": "r²SCAN+rVV10", "starting_structure": "a calculated one from the Alexandria database"}, "ground_state": {"method": "r²SCAN+rVV10", "program": "dft", "energy_above_hull_meV_per_atom": 49, "magnetic_order": "none"}, "notes_on_the_results": {"notes": ["Electrons, whose edge lies at K: 0.31 mₑ in the ab plane and over 88000 along c, with a harmonic mean of 0.46. Their density-of-states mass, with all bands and valleys, is 0.94 mₑ. At the edge's own wavevector, the next band lies 1.00 eV higher. Among the states within 0.1 eV of the edge, that vertical distance falls to about 0.96 eV.", "Spin–orbit coupling may invert these bands, which would make these masses false.", "The remaining notes are on the crystal's structure and ground state.", "Another structure of this formula, one from OQMD in space group Pm, lies 32 meV per atom below the crystal.", "In r²SCAN+rVV10, a gap as narrow as this crystal's is often half the real one, or less."], "on_the_method": {"known_error": "Spin–orbit coupling takes much of this crystal's gap, so these masses can be far off, which our tests don't cover."}}, "run_times": {"this_property": ["r²SCAN+rVV10 single point with band energies, 5 runs (12 atoms, 162 k-points): from 13 s (bands at 37 k-points) to 39 s (bands at 320 k-points) on 16 vCPUs (AMD EPYC), summing to 2.0 min.", "r²SCAN+rVV10 single point with band energies (12 atoms, 162 k-points, bands at 1 k-point): 23 s on 4 vCPUs (AMD EPYC).", "BoltzTraP2, band interpolation and Boltzmann transport (12 atoms, 4 bands, 106 irreducible k-points): 4 s on 4 vCPUs (AMD EPYC).", "Together these used 33 vCPU-minutes."]}}